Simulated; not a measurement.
{"formula": "Co2SiO4", "space_group": "Pnma", "property": "sound speeds, the Debye temperature, and rough estimates of the thermal conductivity", "method": {"name": "Christoffel's equation for sound, starting from the crystal as relaxed in PBE+D3", "program": "dft", "in_general": "The elastic constants, from strained cells in the ground state's own method, give the speeds and the Debye temperature. Cahill's model gives the conductivity of a glass, and Slack's formula a rough one for the crystal, with no scattering calculated and the anharmonicity guessed from Poisson's ratio. In our test on 51 measured crystals, with r²SCAN's elastic constants, Slack's was typically off by a factor of 2.6, either way. The ground state's own program gives the stresses. Our own scripts fit the elastic constants to them, and apply the published formulas."}, "caution": "Some of these results are doubtful; see the notes after them.", "structure": {"cell": {"a": 10.082, "b": 5.955, "c": 4.851}, "sites": [["Co", "4a", 0, 0, 0], ["Co", "4c", 0.2293, 0.25, 0.4957], ["Si", "4c", 0.4058, 0.25, 0.9276], ["O", "4c", 0.0581, 0.25, 0.7099], ["O", "4c", 0.4065, 0.25, 0.2656], ["O", "8d", 0.164, 0.5292, 0.2798]], "relaxed_in": "PBE+D3", "starting_structure": "a measured one from the Crystallography Open Database"}, "values": {"longitudinal_sound_speed_of_a_polycrystal_in_km/s": null, "shear_sound_speed_of_a_polycrystal_in_km/s": null, "Debye_mean_of_the_sound_speeds_in_km/s": null, "highest_sound_speed_in_any_direction_in_km/s": null, "lowest_sound_speed_in_any_direction_in_km/s": null, "acoustic_impedance_of_a_polycrystal_in_MRayl": null, "Debye_temperature_from_the_elastic_constants_in_K": null, "least_lattice_thermal_conductivity_at_300_K_by_Cahill's_model_in_W/(m_K)": null, "lattice_thermal_conductivity_at_300_K_by_Slack's_formula_in_W/(m_K)": null}, "notes_on_the_results": {"notes": ["Sound, from the elastic constants by the DFT code's PBE+D3: not settled. The energy jumps in a strained cell, as it does where the electrons end in another state, so the stresses give no reliable elastic constants."], "on_the_method": {"caveats": ["D3's coefficients change steeply with this crystal's size, which may have given it a false cell, energy, modulus or magnetic order."]}}, "run_times": {"this_calculation": ["PBE+D3 relaxation in a fixed cell for the elastic constants, 4 runs (28 atoms, 720 k-points, spin-polarised): from 3.9 min (3 steps) to 2.3 h (15 steps) on 16 vCPUs, summing to 2.9 h.", "PBE+D3 relaxation in a fixed cell for the elastic constants, 3 runs (28 atoms, 720 k-points, spin-polarised): from 17 min (7 steps) to 37 min (21 steps) on 32 vCPUs (AMD EPYC), summing to 74 min.", "PBE+D3 relaxation in a fixed cell for the elastic constants, with its SCF unconverged, 2 runs (28 atoms, 720 k-points, spin-polarised): 15 to 18 min each on 16 vCPUs (AMD EPYC).", "Together these used 95 vCPU-hours."]}}